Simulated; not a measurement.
{"formula": "NiGe", "space_group": "C2/m", "property": "orbital make-up of the electronic states", "method": {"name": "r²SCAN, with Löwdin's projections of the states", "program": "our DFT code", "known_error": "In our tests on 61 crystals, our DFT code and VASP agreed within 0.05 eV on a centre and 1 point on a share nine times in ten, but another choice of orbitals often changes a share by 10 to 60% of itself, and typically moves a centre by 0.1 eV, or by 0.3 for an early metal's d and 0.7 for a metal's p."}, "notes": ["Our DFT code projects the states on free atoms' orbitals, made orthogonal by Löwdin's method, and our own script averages over energy, so counts and shares are approximate.", "A shell's centre is the mean energy of the middle 80% of its filled states, over all its element's atoms, and its marks are the means around their 10% and 90% points. Its count includes its share of the bonds, so a formally empty shell has one too.", "Energies are from the Fermi level, and states are counted down to −12 eV, or −17 for Ge 4s and Ge 4p. A shell may have gaps between its marks, so its centre is a mean and needn't be a level. Weight in a distant band can pull a mark far out, and the centre too.", "Densities of states are of both spins, and are converged to about 5%, except beside narrow peaks and in dips. Those at the Fermi level are averaged over about 0.1 eV, so beside a steep edge they take in its tail.", "The rest of the states lies in shells that aren't named, such as most elements' outer s, or in no orbital, as between the atoms. Most metals' empty p shells aren't projected on, so their neighbours' counts and shares take in part of that weight."], "structure": {"cell": {"a": 11.691, "b": 3.776, "c": 4.902, "beta": 101.3}, "sites": [["Ni", "2a", 0, 0, 0], ["Ni", "2c", 0, 0, 0.5], ["Ni", "4i", 0.2048, 0, 0.3291], ["Ge", "4i", 0.1859, 0, 0.825], ["Ge", "4i", 0.4293, 0, 0.71]], "relaxed_in": "r²SCAN", "starting_structure": "a calculated one from the Alexandria database"}, "values": {"filled_shells": {"Ni 3d": {"electrons_per_atom": 8.9, "centre_eV": -2.46, "lower_mark_eV": -4.4, "upper_mark_eV": -1.1}, "Ge 4s": {"electrons_per_atom": 1.5, "centre_eV": -9.35, "lower_mark_eV": -12.0, "upper_mark_eV": -4.2}, "Ge 4p": {"electrons_per_atom": 2.8, "centre_eV": -4.39, "lower_mark_eV": -8.8, "upper_mark_eV": -1.2}}, "states_at_the_fermi_level_per_eV_per_atom": 0.35, "mean_states_per_eV_per_atom_in_ranges_from_the_fermi_level": {"−1.5 to 0 eV": 0.69, "−0.3 to 0 eV": 0.42, "0 to 0.3 eV": 0.3, "0 to 1.5 eV": 0.35}, "shares_at_the_fermi_level_percent": {"Ni 3d": 56, "Ge 4p": 32, "Ge 4s": 8, "the rest": 4}, "states_at_the_fermi_level_per_eV_per_atom_of_its_element": {"Ni 3d": 0.38, "Ge 4s": 0.055, "Ge 4p": 0.22}}, "ground_state": {"method": "r²SCAN", "program": "our DFT code", "energy_above_hull_meV_per_atom": 42, "magnetic_order": "none"}, "notes_on_the_results": {"notes": ["Within 1.5 eV of the Fermi level the density of states, per eV and atom and averaged over about 0.1 eV, is highest (1.68) at the lower end of that range. Within 1.5 eV of the Fermi level it is lowest (0.29) at +0.20 eV.", "The remaining notes are on the crystal's structure and ground state.", "The crystal lies 42 meV per atom above another structure of this formula, a measured one (COD 9008935) in space group Pnma."]}, "run_times": {"this_property": ["Our DFT code, r²SCAN single point with density of states (8 atoms, 800 k-points, 4,536-point k-mesh for the density of states): 51 s on 16 vCPUs (AMD EPYC)."]}}